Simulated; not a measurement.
{"formula": "La5ZnPb3", "space_group": "P6_3/mcm", "property": "plasma frequency and Fermi velocity", "method": {"name": "r²SCAN", "program": "The DFT code and BoltzTraP2 26.3.1", "known_error": "In our tests on 28 metals, its plasma frequencies missed the measured ones by 13% in the median and were mostly too high, most of all in the magnets Fe and FeSn, at 1.7 and 2.6 times the measured."}, "notes": ["BoltzTraP2 interpolated the bands from 1425 irreducible k-points. The sums over the Fermi surface are at 300 K, without spin–orbit coupling. The plasma frequency is Drude's, unscreened. All electrons are taken to have one mean free path λ, which isn't calculated. Correlations that make electrons heavier are left out.", "These are the figures of the magnetic order that is given, and can change much with that order.", "The remaining notes are on the crystal's structure and ground state.", "r²SCAN can give a metal moments that are too large, or that the real one lacks, and can choose the wrong order."], "structure": {"cell": {"a": 9.834, "c": 6.955}, "sites": [["La", "4d", "1/3", "2/3", 0], ["La", "6g", 0.2696, 0, 0.25], ["Zn", "2b", 0, 0, 0], ["Pb", "6g", 0.6235, 0, 0.25]], "relaxed_in": "r²SCAN", "starting_structure": "a calculated one from the Materials Project"}, "values": {"plasma_frequency_eV": 2.12, "rms_fermi_velocity_1e5_m_per_s": 2.68, "resistivity_times_mean_free_path_1e-16_ohm_m2": 32.4, "lowest_plasma_frequency_eV": 1.29, "highest_plasma_frequency_eV": 3.2, "resistivity_times_mean_free_path_along_best_axis_1e-16_ohm_m2": 15.4, "resistivity_times_mean_free_path_along_worst_axis_1e-16_ohm_m2": 72.0, "spin_polarisation_of_current_percent": 55}, "ground_state": {"method": "r²SCAN", "program": "dft", "energy_above_hull_meV_per_atom": 38, "magnetic_order": "ferromagnetic"}, "notes_on_the_results": {"notes": ["The plasma frequency is 1.29 eV in the ab plane and 3.20 along c, with a root mean square of 2.12.", "The resistivity times λ is 72.0 × 10⁻¹⁶ Ω m² in the ab plane and 15.4 along c, with a harmonic mean of 32.4.", "The mean plasma frequency is 1.87 eV for the majority spin and 1.00 eV for the minority spin, which add in squares. In these sums the two spins have 0.66 and 0.12 states per eV and atom, with root-mean-square velocities of 2.57 and 3.27 × 10⁵ m/s. With one relaxation time, the current's spin polarisation is 55%, in favour of the majority spin."]}, "run_times": {"this_property": ["r²SCAN single point with band energies, 13 runs (18 atoms, 252 k-points, spin-polarised): from 56 s (bands at 20 k-points) to 3.8 min (bands at 475 k-points) on 16 vCPUs (AMD EPYC), summing to 37 min.", "BoltzTraP2, band interpolation and Boltzmann transport, 6 runs (18 atoms, 25 bands): from 4 s (20 irreducible k-points) to 28 s (1,425 irreducible k-points) on 4 vCPUs (AMD EPYC), summing to 53 s.", "Together these used 9.9 vCPU-hours."]}}